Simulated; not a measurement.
{"formula": "K4CdPu3O12", "space_group": "Im-3m", "property": "relaxed structure and formation energy", "method": {"name": "r²SCAN", "program": "dft", "known_error": "On compounds of Pa to Cm in our tests, with or without rVV10, it missed over 50 measured formation enthalpies by 0.07 to 0.08 eV per atom and 147 volumes by 2.2% on average."}, "notes": ["A learned potential took the relaxation's first steps, and DFT finished it. No distortion of lower symmetry was looked for, except any that an order of spins or orbitals brings, so the crystal may be unstable against one.", "The values with spin–orbit coupling rest on a further run, with no atom moved and the spins started along c. All the others leave it out. With Pa to Cm we haven't tested the coupling's effect on the formation energy against measurement, and it can differ much between functionals and between programs.", "The hull is built from a list of measured and predicted phases of these elements, in the same method. Most of those were relaxed by a learned potential and then loosely by DFT, which in a few left the potential's cell as it was.", "In our tests the cohesive energies of Th to Cm missed by up to 1 eV per atom.", "The density takes Pu's mass number as 244.", "A label such as O1 counts that element's sites, in the structure's order.", "The formation energy is relative to bcc K, hcp Cd, distorted δ-Pu (not its usual form, antiferromagnetic in r²SCAN, unlike the real metal) and O₂ molecules.", "Our list of phases has no other structure of this formula, so none was compared.", "A partly filled 5f shell has several states in r²SCAN, and a calculation can end in one that is up to 0.1 eV per atom above the lowest, with another gap and another ranking of the magnetic orders.", "The moments on plutonium are the spins alone, without the orbital moment, which opposes the spin and is usually as large or larger. The real moments on plutonium, and their order, may be quite different, or they may vanish.", "Plutonium has no stable isotope, so this crystal is radioactive.", "Its two gaps alone don't show whether spin–orbit coupling has inverted the bands.", "With spin–orbit coupling a gap in r²SCAN is usually too narrow, unless the bands are inverted, so it needn't be nearer the real one than the gap without.", "r²SCAN can choose the wrong magnetic order, or give one to a crystal that really has none."], "values": {"formation_energy_eV_per_atom": -2.434, "energy_above_hull_meV_per_atom": 9, "cohesive_energy_eV_per_atom": 4.85, "band_gap_eV": 0.39, "density_g_per_cm3": 6.52, "volume_Å3_per_atom": 15.2, "magnetic_order": "ferromagnetic", "kind_of_order_is_decided_in_this_method": true, "net_moment_μB_per_formula_unit": 6.0, "formation_energy_with_spin_orbit_eV_per_atom": -2.505, "band_gap_with_spin_orbit_eV": 0.12, "dimensions_of_bonding": 3, "is_polar": false, "nearest_neighbours_Å": {"Pu–O": 1.92, "Cd–O": 2.31, "K–O": 3.0}, "neighbours": {"K": "12 O at 3.00 Å [KO₁₂ cuboctahedron]", "Cd": "6 O at 2.31 Å [CdO₆ octahedron]", "Pu": "6 O (2 at 1.92 and 4 at 2.12 Å) [PuO₆ octahedron, uneven bonds]", "O1": "2 Pu at 2.12 Å (180° apart) and 4 K at 3.00 Å", "O2": "1 Pu at 1.92 Å, 1 Cd at 2.31 Å and 4 K at 3.00 Å"}, "shortest_distances_of_other_pairs_Å": {"K–Cd": 3.67, "K–Pu": 3.67}, "lowest_mixture_of_other_formulas": [{"formula": "K2Pu2O7", "space_group": "P-1", "share_of_atoms": 0.55, "formation_energy_eV_per_atom": -2.639, "structure_is_by_analogy": true}, {"formula": "K2PuO4", "space_group": "I4/mmm", "share_of_atoms": 0.35, "formation_energy_eV_per_atom": -2.475, "structure_is_from": "the Materials Project"}, {"formula": "CdO", "space_group": "Fm-3m", "share_of_atoms": 0.1, "formation_energy_eV_per_atom": -1.257, "structure_is_from": "the Materials Project"}], "energy_above_that_mixture_meV_per_atom": 9}, "structure": {"cell": {"a": 8.471}, "sites": [["K", "8c", 0.25, 0.25, 0.25], ["Cd", "2a", 0, 0, 0], ["Pu", "6b", 0, 0.5, 0.5], ["O", "12d", 0.25, 0, 0.5], ["O", "12e", 0.2728, 0, 0]], "relaxed_in": "r²SCAN", "before_relaxation": {"source": "a calculated one from the Alexandria database", "space_group": "Im-3m", "cell": {"a": 8.563}, "sites": [["K", "8c", 0.25, 0.25, 0.25], ["Cd", "2a", 0, 0, 0], ["Pu", "6b", 0, 0.5, 0.5], ["O", "12d", 0.25, 0, 0.5], ["O", "12e", 0.2728, 0, 0]]}}, "notes_on_the_results": {"notes": ["Through its 6 O, Cd shares corners with 6 Pu. Through its 6 O, Pu shares corners with 2 Cd and 4 Pu (Pu–O–Pu 180°). That count leaves out K.", "Whether the band gap is direct is left open, since the calculated cell is nearly 4 copies of a smaller one, whose bands it folds together. r²SCAN puts the filled 5f levels of plutonium too high and the empty ones too low, so the real gap may be much wider than r²SCAN's, as it was by 1.5 to 2 eV in our tests of three dioxides."]}, "run_times": {"relaxation_and_ground_state": ["The learned potential PET-OMat, first guess at the structure, which DFT may not use (20 atoms): 6 s on 4 vCPUs (AMD EPYC).", "r²SCAN single point, 5 runs (20 atoms): from 16 s (4×4×4 k-mesh, light settings) to 58 s (4×4×4 k-mesh, spin-polarised, light settings) on 4 vCPUs (Intel Xeon), summing to 2.8 min.", "r²SCAN single point, 14 runs (spin-polarised): from 7 s (40 atoms, 32 k-points, light settings) to 4.5 min (80 atoms, 16 k-points, light settings) on 16 vCPUs, summing to 15 min.", "r²SCAN relaxation, 2 runs (spin-polarised): 33 s (20 atoms, 4×4×4 k-mesh, 3 steps) and 92 s (40 atoms, 128 k-points, 4 steps) on 16 vCPUs.", "r²SCAN single point with band energies, 3 runs (20 atoms, spin-polarised): from 9 s (4×4×4 k-mesh, bands at 15 k-points) to 24 s (256 k-points, bands at 12 k-points) on 16 vCPUs, summing to 46 s.", "r²SCAN+SOC single point with band energies, 2 runs (20 atoms, 4×4×4 k-mesh): 2.3 min (bands at 15 k-points) and 3.0 min (with a search for the band edges over many further k-points) on 16 vCPUs.", "Together these used 6.4 vCPU-hours."]}}